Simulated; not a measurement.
{"formula": "K2AgEuCl6", "space_group": "R-3m", "property": "Mössbauer parameters", "of": {"nucleus": "151Eu"}, "method": {"name": "r²SCAN+rVV10", "program": "dft", "known_error": "In our tests its isomer shifts missed 26 measured ones by 1.3 mm/s on average, of a range of 14."}, "notes": ["The parameters are for atoms at rest. Velocities are for the γ ray of 21.54 keV. The coupling is eQVzz, for the ground level's tabulated quadrupole moment Q of +903 mb (Stone, IAEA, INDC(NDS)-0833, 2021).", "The isomer shift is against EuF₃, from the density at the nucleus by a straight line that is fitted to the measured shifts of 26 sites. It spreads the shifts of Eu(II) about half as widely again as they are measured. For Eu(III) it has held only in oxides and a fluoride. Beside Cl and Br, r²SCAN left that ion partly divalent, and its shift 4 mm/s too low. We haven't compared this nucleus's calculated couplings with measured ones.", "Spin–orbit coupling is left out, which can move the gradients at and beside Eu. In our tests it moved some heavy elements' by next to nothing, and Bi's in Bi₂Se₃ by over half.", "The gradients are those of the magnetic state, whose order, uneven filling of the orbitals or slight distortion can give a site a gradient or an asymmetry that the structure's symmetry forbids.", "In a metal, Eu that is really trivalent or of intermediate valence can come out too nearly divalent, with a shift that is several mm/s too low.", "The remaining notes are on the crystal's structure and ground state.", "r²SCAN can make the volume of a compound of divalent Eu 5% too small. It also binds trivalent Eu too weakly, by about 0.6 eV for each Eu atom beyond its usual error, in our test against measurement."], "caution": "The crystal's structure or ground state is in some doubt; see the notes after the results.", "structure": {"cell": {"a": 7.525, "c": 18.257}, "sites": [["K", "6c", 0, 0, 0.2313], ["Ag", "3a", 0, 0, 0], ["Eu", "3b", 0, 0, 0.5], ["Cl", "18h", 0.1618, 0.8382, 0.0859]], "relaxed_in": "r²SCAN+rVV10", "starting_structure": "a calculated one from the Materials Project"}, "values": {"sites": {"Eu": {"isomer_shift_mm_per_s": -2.1, "quadrupole_coupling_mm_per_s": null}}}, "ground_state": {"method": "r²SCAN+rVV10", "program": "dft", "energy_above_hull_meV_per_atom": 83, "magnetic_order": "ferromagnetic", "kind_of_order_is_decided_in_this_method": false}, "notes_on_the_results": {"notes": ["At Eu the calculation gives a quadrupole coupling eQVzz of +3.53 mm/s, from Vzz = +2.81 along c and η = 0, with Vzz in 10²¹ V/m².", "No quadrupole coupling is given as a value, since the f shell isn't half full, and this calculation can't be relied on for which of its orbitals are filled.", "No hyperfine field is given, since in our tests at Eu and Gd its contact part was 3 to 8 times the whole measured field.", "The remaining notes are on the crystal's structure and ground state.", "The crystal's relaxation began in space group Fm-3m with 10 atoms in the primitive cell, and didn't keep that symmetry.", "Its Eu has a moment of about 6 μB, which marks it as trivalent, or nearly so. The real trivalent ion has no moment in its ground state, since its orbital moment, which is left out here, cancels its spin. r²SCAN+rVV10 also puts its one empty majority-spin 4f level at or just above the Fermi level, which closes any real gap or makes it far too narrow.", "The magnetic order is undecided, since the lowest states are too close to rank with confidence.", "r²SCAN puts europium's filled 4f states too high, which often closes a gap, and then makes its magnetic order unreliable. In that functional the crystal's electrons nearly fill whole bands, so the real one may well be a semiconductor.", "r²SCAN+rVV10 can choose the wrong magnetic order in a metal."]}, "run_times": {"this_property": ["r²SCAN+rVV10 single point with electric field gradients, 2 runs (10 atoms, spin-polarised): 58 s (9×9×9 k-mesh) and 73 s (11×11×11 k-mesh) on 16 vCPUs (Intel Xeon)."]}}